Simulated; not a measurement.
{"formula": "WSe2", "space_group": "P6_3/mmc", "property": "point defect", "of": {"defect": "interstitial Mg"}, "method": {"name": "r²SCAN+rVV10 supercell at one k-point, searched from several starting structures in PBEsol, corrected for its size, and set against HSE06's band edges, with the energies of the states that are stable or nearly so from a larger supercell of 114 atoms", "program": "VASP 6.6.1, with our DFT code for the band edges and the permittivity, and pydefect 0.10.1 for the correction", "known_error": "This sort of defect wasn't checked systematically, but donors' levels deeper than 0.1 eV were 0.4 eV from measured ones on average, and anion vacancies' 0.6 eV; formation energies were 0.5 eV off for Schottky and Frenkel pairs, nearly all in halides, and a like calculation of neutral oxygen vacancies was 0.8 eV off; those tests had no larger supercell."}, "notes": ["Charges from +2 to 0 were calculated, in a supercell of 54 atoms whose images lie 9.9 Å apart. There, at one mean-value k-point, away from Γ, VASP relaxed nine defect structures with PBEsol, and then, with r²SCAN+rVV10, the best at each charge that the defect held. A relaxation stops, often at its first step in the second functional, once it is predicted to gain under 4 meV more in the first or 8 meV in the second, and that gain is counted. One that runs out of steps may have up to 50 meV left. The size correction (after Kumagai and Oba) uses a static permittivity of 6.4 to 14.6 by axis.", "The remaining notes are on the crystal's structure and ground state.", "The gap in r²SCAN+rVV10 is typically 20 to 30% too narrow, by our tests."], "caution": "Some of these results are doubtful; see the notes after them.", "values": {"host_band_gap_eV": 1.5, "stable_charges": [2, 1, 0], "further_charges_may_be_stable": true, "transition_levels": [{"charges": "+2/+1", "above_valence_band_eV": 1.19, "below_conduction_band_eV": 0.31}, {"charges": "+1/0", "above_valence_band_eV": null, "below_conduction_band_eV": null}], "formation_energy_with_fermi_level_at_valence_band_top_eV": {"+2": 1.37, "+1": 2.56, "0": 3.97}, "formation_energy_with_fermi_level_in_mid_gap_eV": 2.87, "growth_for_these_energies": {"favours_the_defect": "most", "chemical_potentials_from_elements_at_0_K_eV": {"Mg": -2.02}, "in_equilibrium_with": ["elemental W", "solid MgSe from the Materials Project"]}, "unpaired_electrons": {"+2": 0, "+1": 1, "0": 0}}, "structure": {"cell": {"a": 3.3, "c": 13.149}, "sites": [["W", "2c", "1/3", "2/3", 0.25], ["Se", "4f", "1/3", "2/3", 0.6233]], "relaxed_in": "r²SCAN+rVV10", "starting_structure": "a measured one from the Crystallography Open Database"}, "ground_state": {"method": "r²SCAN+rVV10", "program": "our DFT code", "energy_above_hull_meV_per_atom": 0, "magnetic_order": "none"}, "notes_on_the_results": {"notes": ["Aligned by the mean electrostatic potential, HSE06's valence-band top lies 0.18 eV below r²SCAN+rVV10's, and its conduction-band bottom 0.20 eV above r²SCAN+rVV10's, whose gap is 1.12 eV with the supercell's settings. These values leave out spin–orbit coupling, which narrows the ground state's gap by 0.08 eV. Unless it is said below, a deep level stays put while those edges move, so its depth changes by that edge's shift.", "With r²SCAN+rVV10, VASP also relaxed the states that are stable or nearly so in a larger supercell, of 114 atoms whose images lie 14.4 Å apart, and corrected them likewise. That changed their energies by +0.22 eV at +2, +0.02 eV at +1 and −0.11 eV at 0. The results include those changes, while the structures, the relaxation that follows a capture and any other state's energy are the first cell's. Counting from the valence-band top, the first cell alone gave (+2/+1) at 1.40 eV; (+1/0) not settled. Not all of that is settled. A still larger cell might move (+2/+1) and the formation energy by up to as much again, either way.", "At a charge of +1 and 0 the electron has a wide orbital made of the band's own states, so that electron's energy is counted from the conduction-band bottom, and moves with it from r²SCAN to HSE06. It isn't clear whether one of its orbitals shifts with a band edge from r²SCAN to HSE06, which leaves its donor level and its acceptor level unsettled.", "At a charge of +2, it has 6 Se at 2.59 Å. At a charge of +1, with one unpaired electron, it has 6 Se at 2.59 Å. At a charge of 0, it has 6 Se at 2.60 Å.", "From its element at 0 K, whatever else that would form, it costs 2.03 eV less.", "The following capture's numbers are only for information, and aren't settled, since a carrier has a wide orbital, which so small a cell confines. At a charge of +1 the defect can capture a hole from the valence-band top, which frees 1.19 eV. The atoms then move, by 1.1 amu^½ Å in mass-weighted distance, and give 0.02 eV to phonons, so the emission peaks at 1.17 eV. They relax too little within the cell for the phonons' energy to be told from noise, but by a classical estimate the band is 0.08 eV wide at half its height at 300 K. As it came, that energy is 17 meV, for a Huang–Rhys factor of 1.4, which is only for information. The two states' parabolas cross 14.5 eV up, which is the classical barrier to capture without light. Any error in HSE06's gap passes into these energies.", "No run was made at a negative charge, since the search stops where PBEsol shows no level of the defect's own for more electrons, so such a state isn't ruled out.", "These numbers aren't settled, and are only for information. Counted from the valence-band top, the runs put the level (+1/0) at 1.41 eV.", "The charge +1 is stable by only 0.11 eV, which is within this method's error, so it may not be stable at all. Only its likeliest places were calculated, so a lower one may have been missed. Only the nearest neighbours are listed, so longer bonds may be left out.", "The functionals r²SCAN+rVV10, HSE06 and DD-RSH-CAM agree that this defect can turn positive (a donor level), and that it is stable at a charge of +2, +1 and 0. A level counts here however deep it is, and needn't dope the crystal. Further charges may be stable in each. No level has a value in two of them. These results aren't independent: each hybrid starts from r²SCAN+rVV10's structures and spins and tries no other charge, and r²SCAN+rVV10 takes HSE06's band edges.", "Across a series of dopants between the atoms in this crystal, r²SCAN+rVV10, HSE06 and DD-RSH-CAM mostly agree on the trend of the levels that all three give as values. Among 8 dopants, 18 pairs of those levels have the same charges and lie at least 5% of the gap apart in some functional, and all three put 17 of these pairs in the same order. That leaves out any level that one of them doesn't settle, on which they may agree less. On whether a dopant can turn positive, negative, both or neither anywhere in the gap, they agree for 10 of the 11 whose stable charges all three give."]}, "run_times": {"this_property": ["Our DFT code, r²SCAN single point, 2 runs (6 atoms): 4 s (363 k-points) and 6 s (98 k-points) on 4 vCPUs.", "Our DFT code, r²SCAN single point with band energies, 3 runs (6 atoms): from 4 s (98 k-points, bands at 27 k-points) to 15 s (243 k-points, bands at 4 k-points) on 4 vCPUs, summing to 28 s.", "Our DFT code, HSE06 single point with band energies (6 atoms, 128 k-points, bands at 3 k-points): 21 s on 16 vCPUs (AMD EPYC).", "Our DFT code, r²SCAN DFPT Γ-point phonons, permittivity and Born charges with their ground state (6 atoms, 128 k-points, further k-points of its own for the field's response): 44 s on 4 vCPUs (AMD EPYC 9R45).", "pydefect, finite-size charge corrections, 11 runs: 2 to 3 s each on 4 vCPUs (AMD EPYC), summing to 25 s.", "Its runs, timed or not, include those on the perfect crystal, and any on an element, but not those behind its hull of competing phases."]}}